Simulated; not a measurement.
{"material": "amorphous Sn₀.₇Nb₀.₃O₂.₁₅ on InP", "family": "amorphous insulators on silicon, germanium and other cubic channels", "design": {"channel": "InP", "host": "Sn", "guest": "Nb", "share": 0.3, "nitrogen": 0}, "what": "one cell of amorphous Sn₀.₇Nb₀.₃O₂.₁₅", "formula": "Nb10Sn23O71", "method": "Quenched from the melt with the learned potential PET-MAD, which also gave the vibrations, and relaxed with its cell in r²SCAN (our DFT code). The gap with vibrations is from one snapshot, so its difference from the gap at rest is noisy. A gap is at Γ. It passes over one filled level for every 20 anions, and up to as many empty ones that are spread over fewer than ten atoms. The optical permittivity is from r²SCAN in VASP.", "check_against_measurements": {"summary": "This method failed its check, against internal photoemission from one group on 12 channels and photoemission from seven groups on silicon. Between channels, a change in the insulator's conduction edge over the channel's valence edge was 0.68 eV off (root mean square), where 0.5 was allowed and predicting no change gives 0.70. A change of insulator was 0.69 eV off for electrons, against 0.64, and 0.87 for holes, against 0.92. Without silica, both were about twice as far off as predicting no change. Against internal photoemission, the conduction edges of insulators other than silica lay 0.5 eV too low on silicon, on average, and 0.5 eV too high on germanium. Barriers for holes were 0.7 eV too high on average, and Al₂O₃'s and HfO₂'s on silicon 0.9 to 2.3 eV too high. Nine of the alloy channels weren't compared, SiGe among them. The channel's gap, which the barrier for electrons subtracts, is unchecked, as are the density, the permittivity and the bonds.", "properties": {}}, "caveats": ["By our own rule, a cell is partly crystallised if its cations' strongest Bragg peak is over half a perfect crystal's. Glassy ones have 0.15 to 0.4 of it, and some lie between.", "The hybrid's gaps of these glasses can miss those of real films by about 2 eV either way. Silica's is 9.9 eV against a measured 8.9 (Afanas'ev and Stesmans, 2000)."], "quench_ps": 14.7, "partly_crystallised": false, "density_g_cm3": 5.484, "optical_permittivity_zz": 4.078, "gap_ev": {"r2scan": 2.567, "hse06": 3.614, "dielectric_dependent_pbe0": 4.314, "dielectric_dependent_pbe0_with_vibrations": 4.04}, "cations": {"Nb": {"anions_around": 6.0, "median_bond_angstrom": 2.005}, "Sn": {"anions_around": 5.435, "median_bond_angstrom": 2.054}}, "largest_force_left_ev_angstrom": 0.156, "structure_from_learned_potential": {"lattice_angstrom": [[11.422, 0.0, 0.0], [0.0, 11.422, 0.0], [0.0, 0.0, 11.422]], "sites_fractional": [["O", 0.7385, 0.3906, 0.3111], ["O", 0.164, 0.9283, 0.4776], ["O", 0.5299, 0.3234, 0.4003], ["O", 0.3623, 0.5886, 0.9898], ["O", 0.0026, 0.7634, 0.2662], ["O", 0.1729, 0.9317, 0.1473], ["O", 0.9059, 0.5344, 0.1284], ["O", 0.5151, 0.3807, 0.6274], ["Sn", 0.5117, 0.8899, 0.5769], ["O", 0.5069, 0.3813, 0.8736], ["Sn", 0.4242, 0.281, 0.7412], ["O", 0.6514, 0.1247, 0.4623], ["O", 0.0558, 0.4668, 0.9643], ["Sn", 0.9661, 0.1165, 0.4419], ["Sn", 0.0123, 0.0943, 0.0643], ["O", 0.4822, 0.9608, 0.2086], ["Nb", 0.1846, 0.5642, 0.9465], ["O", 0.1886, 0.5179, 0.1616], ["O", 0.5334, 0.7333, 0.9345], ["O", 0.2358, 0.704, 0.567], ["Nb", 0.9751, 0.0547, 0.7614], ["Sn", 0.1806, 0.8531, 0.6504], ["Sn", 0.8051, 0.5763, 0.756], ["O", 0.0251, 0.8923, 0.8708], ["O", 0.2814, 0.0479, 0.3128], ["O", 0.6714, 0.9442, 0.6272], ["Sn", 0.8735, 0.8377, 0.9432], ["O", 0.4784, 0.798, 0.7192], ["O", 0.3709, 0.5302, 0.5059], ["O", 0.2698, 0.3672, 0.7148], ["Nb", 0.8806, 0.4031, 0.4105], ["O", 0.9666, 0.2889, 0.5218], ["O", 0.8383, 0.1942, 0.356], ["O", 0.6707, 0.5949, 0.2074], ["O", 0.3437, 0.169, 0.8432], ["O", 0.8212, 0.9456, 0.805], ["Nb", 0.4504, 0.8534, 0.8677], ["O", 0.267, 0.8384, 0.8132], ["O", 0.7556, 0.3469, 0.5514], ["Nb", 0.2909, 0.0524, 0.4798], ["O", 0.8701, 0.1585, 0.1299], ["O", 0.9936, 0.9999, 0.3091], ["O", 0.4653, 0.9971, 0.4411], ["Sn", 0.8666, 0.8667, 0.2473], ["Sn", 0.5261, 0.5618, 0.5939], ["Nb", 0.7672, 0.5967, 0.0823], ["Nb", 0.8541, 0.8505, 0.5891], ["O", 0.799, 0.7656, 0.0952], ["O", 0.6279, 0.5422, 0.4593], ["O", 0.6283, 0.5759, 0.739], ["Sn", 0.1582, 0.2825, 0.5945], ["O", 0.1243, 0.0145, 0.7088], ["Sn", 0.6697, 0.3384, 0.9338], ["Sn", 0.3473, 0.6767, 0.4126], ["O", 0.7849, 0.398, 0.8168], ["O", 0.8376, 0.8369, 0.4338], ["O", 0.7164, 0.9395, 0.2535], ["O", 0.1367, 0.1533, 0.4712], ["O", 0.9304, 0.4897, 0.6756], ["O", 0.5512, 0.9749, 0.8565], ["O", 0.4935, 0.7357, 0.4952], ["O", 0.9335, 0.936, 0.0825], ["Sn", 0.596, 0.0352, 0.3219], ["Nb", 0.3404, 0.0051, 0.1555], ["O", 0.1026, 0.25, 0.0864], ["O", 0.557, 0.1726, 0.6747], ["O", 0.7515, 0.3582, 0.0851], ["O", 0.4181, 0.5761, 0.2808], ["O", 0.3221, 0.1907, 0.5688], ["Nb", 0.611, 0.2695, 0.5262], ["Sn", 0.1273, 0.8719, 0.3103], ["O", 0.0073, 0.8093, 0.6344], ["O", 0.1645, 0.0624, 0.9748], ["O", 0.7883, 0.719, 0.655], ["O", 0.2804, 0.3911, 0.9927], ["O", 0.8397, 0.6678, 0.9032], ["O", 0.3382, 0.9448, 0.6052], ["Sn", 0.5749, 0.4778, 0.3077], ["O", 0.9808, 0.3605, 0.2813], ["O", 0.507, 0.4028, 0.1603], ["Sn", 0.6765, 0.0685, 0.7687], ["O", 0.9212, 0.0199, 0.5807], ["Sn", 0.5062, 0.5653, 0.8768], ["O", 0.0414, 0.2278, 0.7208], ["O", 0.6562, 0.526, 0.9693], ["O", 0.1728, 0.5909, 0.7906], ["O", 0.1392, 0.7102, 0.0025], ["O", 0.3497, 0.9051, 0.0106], ["Sn", 0.2488, 0.5362, 0.6408], ["Sn", 0.3583, 0.4824, 0.1363], ["Sn", 0.2509, 0.2216, 0.9771], ["Sn", 0.886, 0.3209, 0.6883], ["O", 0.355, 0.1555, 0.104], ["Nb", 0.7638, 0.2455, 0.2109], ["O", 0.1433, 0.4443, 0.5374], ["O", 0.4052, 0.5743, 0.7303], ["O", 0.8219, 0.159, 0.7147], ["O", 0.6232, 0.1696, 0.2128], ["O", 0.2781, 0.7865, 0.3049], ["Sn", 0.0452, 0.4195, 0.1342], ["O", 0.6639, 0.1705, 0.9106], ["Sn", 0.1765, 0.8786, 0.9632], ["O", 0.9521, 0.1249, 0.9034], ["O", 0.8991, 0.549, 0.4316]]}, "structure_after_r2scan": {"lattice_angstrom": [[11.498, -0.053, -0.153], [-0.053, 11.288, -0.122], [-0.153, -0.122, 11.19]], "sites_fractional": [["O", 0.808, 0.3928, 0.3536], ["O", 0.1479, 0.9386, 0.4697], ["O", 0.5834, 0.3235, 0.3641], ["O", 0.3567, 0.5902, 0.9827], ["O", 0.9926, 0.7801, 0.2517], ["O", 0.1402, 0.9453, 0.1263], ["O", 0.9199, 0.5184, 0.1387], ["O", 0.5049, 0.3794, 0.607], ["Sn", 0.5081, 0.8963, 0.5701], ["O", 0.5061, 0.3835, 0.8682], ["Sn", 0.4254, 0.2872, 0.7336], ["O", 0.6272, 0.1004, 0.4512], ["O", 0.0501, 0.4387, 0.9704], ["Sn", 0.981, 0.1088, 0.4567], ["Sn", 0.0129, 0.09, 0.1205], ["O", 0.4774, 0.9781, 0.1644], ["Nb", 0.1704, 0.5446, 0.9472], ["O", 0.1917, 0.5028, 0.1531], ["O", 0.5361, 0.7348, 0.93], ["O", 0.229, 0.7141, 0.5554], ["Nb", 0.9723, 0.0533, 0.7929], ["Sn", 0.1783, 0.8703, 0.6391], ["Sn", 0.7921, 0.5746, 0.7486], ["O", 0.0139, 0.8879, 0.8849], ["O", 0.2739, 0.0413, 0.2907], ["O", 0.6661, 0.9452, 0.6367], ["Sn", 0.8652, 0.8325, 0.9547], ["O", 0.4685, 0.8122, 0.7156], ["O", 0.3515, 0.5303, 0.4904], ["O", 0.2757, 0.3702, 0.6737], ["Nb", 0.9479, 0.4598, 0.4424], ["O", 0.9621, 0.2733, 0.5347], ["O", 0.841, 0.1477, 0.3563], ["O", 0.6964, 0.5918, 0.2236], ["O", 0.3151, 0.1825, 0.8063], ["O", 0.8157, 0.9446, 0.8223], ["Nb", 0.4431, 0.8531, 0.873], ["O", 0.2583, 0.8331, 0.8011], ["O", 0.7281, 0.2908, 0.5783], ["Nb", 0.3053, 0.0642, 0.4584], ["O", 0.9199, 0.241, 0.1537], ["O", 0.0253, 0.0371, 0.2977], ["O", 0.4545, 0.9617, 0.4112], ["Sn", 0.8409, 0.8543, 0.2469], ["Sn", 0.5139, 0.5621, 0.5853], ["Nb", 0.7796, 0.5722, 0.0887], ["Nb", 0.8567, 0.8558, 0.5935], ["O", 0.7981, 0.7495, 0.0963], ["O", 0.6266, 0.5468, 0.4602], ["O", 0.6186, 0.5772, 0.7349], ["Sn", 0.1281, 0.2937, 0.6192], ["O", 0.114, 0.0205, 0.7247], ["Sn", 0.6644, 0.3436, 0.9501], ["Sn", 0.3396, 0.6822, 0.4004], ["O", 0.7846, 0.4025, 0.8262], ["O", 0.8514, 0.8594, 0.4329], ["O", 0.6785, 0.8815, 0.2708], ["O", 0.158, 0.1619, 0.5009], ["O", 0.884, 0.4765, 0.6323], ["O", 0.5396, 0.981, 0.8763], ["O", 0.4833, 0.732, 0.4962], ["O", 0.8845, 0.9597, 0.0994], ["Sn", 0.5875, 0.0221, 0.2952], ["Nb", 0.3289, 0.0198, 0.1243], ["O", 0.1337, 0.2293, 0.106], ["O", 0.5471, 0.1647, 0.6842], ["O", 0.7405, 0.3755, 0.1098], ["O", 0.4227, 0.5845, 0.2712], ["O", 0.3992, 0.1893, 0.4925], ["Nb", 0.5882, 0.249, 0.512], ["Sn", 0.1245, 0.8805, 0.2983], ["O", 0.0064, 0.8133, 0.6393], ["O", 0.2331, 0.0399, 0.9638], ["O", 0.787, 0.7198, 0.6493], ["O", 0.2791, 0.389, 0.9693], ["O", 0.8453, 0.6579, 0.9009], ["O", 0.3352, 0.9653, 0.5961], ["Sn", 0.5772, 0.4903, 0.2995], ["O", 0.0444, 0.3896, 0.3236], ["O", 0.5101, 0.411, 0.1452], ["Sn", 0.6656, 0.0666, 0.7832], ["O", 0.9174, 0.0278, 0.5984], ["Sn", 0.5006, 0.5677, 0.8757], ["O", 0.0279, 0.2463, 0.7543], ["O", 0.6527, 0.5284, 0.9727], ["O", 0.1602, 0.5651, 0.7854], ["O", 0.1277, 0.6969, 0.9984], ["O", 0.3409, 0.8644, 0.0211], ["Sn", 0.2412, 0.549, 0.6309], ["Sn", 0.3581, 0.4814, 0.1252], ["Sn", 0.2453, 0.2175, 0.9624], ["Sn", 0.8638, 0.3074, 0.6926], ["O", 0.3661, 0.1739, 0.0912], ["Nb", 0.7803, 0.2596, 0.249], ["O", 0.1039, 0.4582, 0.553], ["O", 0.3982, 0.5778, 0.723], ["O", 0.8234, 0.1501, 0.7588], ["O", 0.6595, 0.1547, 0.2054], ["O", 0.262, 0.7798, 0.2858], ["Sn", 0.0472, 0.3897, 0.147], ["O", 0.6589, 0.1752, 0.9268], ["Sn", 0.1733, 0.8624, 0.9552], ["O", 0.9969, 0.1142, 0.9435], ["O", 0.9396, 0.6082, 0.419]]}, "run_times": ["r²SCAN and HSE06 on the channel's crystal in our DFT code (8 atoms): 28 s on 16 vCPUs (AMD EPYC).", "melt, quench and vibrations of the glass with PET-MAD, 6 runs (104 atoms): 2,108 to 2,240 s each on 4 vCPUs (AMD EPYC).", "r²SCAN relaxation of the glass in our DFT code, 6 runs (104 atoms): 143 to 1,644 s each on 16 vCPUs (AMD EPYC, Intel Xeon).", "levels of the glass in our DFT code, once with HSE06 and twice with dielectric-dependent PBE0, 6 runs (104 atoms): 312 to 938 s each on 16 vCPUs (AMD EPYC, Intel Xeon).", "melt and quench of the insulator on the channel with PET-MAD, 10 runs (248 atoms): 744 to 1,378 s each on 16 vCPUs (AMD EPYC, Intel Xeon).", "r²SCAN relaxation of the stack in our DFT code, 10 runs (248 atoms): 224 to 443 s each on 16 vCPUs (AMD EPYC, Intel Xeon)."]}